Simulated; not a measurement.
{"formula": "Fe3O4", "space_group": "Imma", "property": "thermal expansion", "method": {"name": "harmonic phonons by finite displacements in r²SCAN+U", "program": "Our DFT code for the forces and phonopy 4.13 for the interpolation, with our own scripts for the force constants and sums", "known_error": "In our tests of r²SCAN, 11 of 136 crystals with a measured structure had an imaginary mode, and in 7 crystals whose lowest mode was at 20i to 73i cm⁻¹, VASP's lay within 9 cm⁻¹ of it."}, "notes": ["Wavevectors q are in the reciprocal axes of the conventional cell.", "The remaining notes are on the crystal's structure and ground state.", "In our tests on oxides, the gap in r²SCAN with a U missed measured ones by 0.5 eV on average, and was about as often too wide as too narrow.", "r²SCAN+U can choose the wrong magnetic order, or give one to a crystal that really has none.", "With a U, an order of the d orbitals can distort a crystal far more than it really does."], "caution": "Some of these results are doubtful; see the notes after them.", "structure": {"cell": {"a": 5.914, "b": 5.979, "c": 8.506}, "sites": [["Fe", "4a", 0, 0, 0], ["Fe", "4c", 0.25, 0.25, 0.25], ["Fe", "4e", 0, 0.25, 0.6309], ["O", "8h", 0, 0.0041, 0.2382], ["O", "8i", 0.2358, 0.25, 0.9982]], "relaxed_in": "r²SCAN+U (U = 2.5 eV on Fe)", "starting_structure": "a measured one from the Crystallography Open Database"}, "values": {"mean_linear_expansion_at_300_K_1e-6_per_K": null}, "ground_state": {"method": "r²SCAN+U", "program": "our DFT code", "energy_above_hull_meV_per_atom": 0, "magnetic_order": "ferrimagnetic"}, "notes_on_the_results": {"notes": ["No expansion was calculated, since the quasi-harmonic approximation needs every phonon to be real.", "There are imaginary modes at 5 of the 5 wavevectors that were calculated. The lowest calculated mode is 1025i cm⁻¹ at the zone-boundary point q = (0, 0, 1). It has 65% of its kinetic energy on O and 35% on Fe. O moves furthest. So the crystal, as calculated, would distort at 0 K. But the noise in the force constants is put at 1.54 eV/Å², far above the usual. With a Hubbard U that can mean that the slightest shifts rearrange the electrons, so that the forces aren't proportional to them. The size of that frequency then means little.", "With a Hubbard U, so large an imaginary mode, beside unusually noisy force constants, probably means that the electrons' calculated state is itself unstable, or nearly so, to an order of charges or orbitals that its cell or symmetry leaves out. It then doesn't show that the real crystal distorts. So none of its frequencies counts as a value.", "Its d or f orbitals are ordered, and how its modes split depends on which of their states the search found.", "The remaining notes are on the crystal's structure and ground state.", "The crystal's relaxation began in space group Fd-3m with 14 atoms in the primitive cell, and didn't keep that symmetry."]}, "run_times": {"this_property": ["Our DFT code, r²SCAN+U single point, 65 runs (spin-polarised): from 13 s (14 atoms, 384 k-points) to 8.2 min (28 atoms, 192 k-points) on 16 vCPUs, summing to 4.4 h.", "Our DFT code, PBEsol+U single point, 5 runs (14 atoms, spin-polarised): from 8 s (48 k-points, light settings) to 29 s (384 k-points) on 4 vCPUs (Intel Xeon), summing to 72 s.", "Our DFT code, PBEsol+U search for the lowest filling of the orbitals, 2 runs (14 atoms, 16 k-points, spin-polarised, light settings): 7 to 45 s each on 4 vCPUs (Intel Xeon).", "Our DFT code, PBEsol+U relaxation, 2 runs (14 atoms, spin-polarised): 11 s (300 k-points, 2 steps) and 12 s (5×5×5 k-mesh, 8 steps) on 16 vCPUs (AMD EPYC).", "Our DFT code, PBEsol+U single point with band energies (14 atoms, 300 k-points, bands at 154 k-points, spin-polarised): 18 s on 16 vCPUs (AMD EPYC).", "Our DFT code, PBEsol+U single point with band energies (14 atoms, 300 k-points, bands at 16 k-points, spin-polarised): 25 s on 4 vCPUs (Intel Xeon).", "Our DFT code, PBEsol+U DFPT permittivity and Born charges with their ground state (14 atoms, 300 k-points, 1,200-point k-mesh for the field's response in a reduced basis, spin-polarised): 8.6 min on 16 vCPUs (AMD EPYC).", "phonopy, phonon spectrum and thermal properties from given force constants (14 atoms): 10 s on 4 vCPUs (AMD EPYC).", "phonopy, phonon density of states from given force constants (14 atoms): 4 s on 4 vCPUs (AMD EPYC).", "Together these used 73 vCPU-hours."]}}